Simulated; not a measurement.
{"formula": "Y5Au4In", "space_group": "P4/mmm", "property": "orbital make-up of the electronic states", "method": {"name": "r²SCAN, with Löwdin's projections of the states", "program": "our DFT code", "known_error": "In our tests on 61 crystals, our DFT code and VASP agreed within 0.05 eV on a centre and 1 point on a share nine times in ten, but another choice of orbitals often changes a share by 10 to 60% of itself, and typically moves a centre by 0.1 eV, or by 0.3 for an early metal's d and 0.7 for a metal's p."}, "notes": ["Our DFT code projects the states on free atoms' orbitals, made orthogonal by Löwdin's method, and our own script averages over energy, so counts and shares are approximate.", "A shell's centre is the mean energy of the middle 80% of its filled states, over all its element's atoms, and its marks are the means around their 10% and 90% points. Its count includes its share of the bonds, so a formally empty shell has one too.", "Energies are from the Fermi level, and states are counted down to −12 eV, or −17 for Y 4d, In 5s and In 5p. A shell may have gaps between its marks, so its centre is a mean and needn't be a level. Weight in a distant band can pull a mark far out, and the centre too.", "Densities of states are of both spins, and are converged to about 5%, except beside narrow peaks and in dips. Those at the Fermi level are averaged over about 0.1 eV, so beside a steep edge they take in its tail.", "The rest of the states lies in shells that aren't named, such as most elements' outer s, or in no orbital, as between the atoms. Most metals' empty p shells aren't projected on, so their neighbours' counts and shares take in part of that weight.", "The d shell of Y is wide enough to take in part of the neighbours' states, so its weight in the filled states and at the Fermi level can be too high.", "These states are calculated without spin–orbit coupling, which would split Au 5d and In 5p."], "structure": {"cell": {"a": 3.598, "c": 18.375}, "sites": [["Y", "1a", 0, 0, 0], ["Y", "2g", 0, 0, 0.1942], ["Y", "2g", 0, 0, 0.3878], ["Au", "2h", 0.5, 0.5, 0.0969], ["Au", "2h", 0.5, 0.5, 0.294], ["In", "1d", 0.5, 0.5, 0.5]], "relaxed_in": "r²SCAN", "starting_structure": "a calculated one from the Alexandria database"}, "values": {"filled_shells": {"Y 4d": {"electrons_per_atom": 2.1, "centre_eV": -2.53, "lower_mark_eV": -5.6, "upper_mark_eV": -0.3}, "Au 5d": {"electrons_per_atom": 9.6, "centre_eV": -5.04, "lower_mark_eV": -5.6, "upper_mark_eV": -4.2}, "In 5s": {"electrons_per_atom": 1.2, "centre_eV": -5.81, "lower_mark_eV": -7.4, "upper_mark_eV": -3.1}, "In 5p": {"electrons_per_atom": 2.4, "centre_eV": -2.12, "lower_mark_eV": -5.4, "upper_mark_eV": -0.6}}, "states_at_the_fermi_level_per_eV_per_atom": 0.58, "mean_states_per_eV_per_atom_in_ranges_from_the_fermi_level": {"−1.5 to 0 eV": 0.56, "−0.3 to 0 eV": 0.57, "0 to 0.3 eV": 0.57, "0 to 1.5 eV": 0.86}, "shares_at_the_fermi_level_percent": {"Y 4d": 63, "In 5p": 6, "Au 5d": 6, "In 5s": 1, "the rest": 25}, "states_at_the_fermi_level_per_eV_per_atom_of_its_element": {"Y 4d": 0.72, "Au 5d": 0.083, "In 5s": 0.049, "In 5p": 0.34}}, "ground_state": {"method": "r²SCAN", "program": "our DFT code", "energy_above_hull_meV_per_atom": 37, "magnetic_order": "none"}, "notes_on_the_results": {"notes": ["Within 1.5 eV of the Fermi level the density of states, per eV and atom and averaged over about 0.1 eV, is highest (1.40) at the upper end of that range. Within 1.5 eV of the Fermi level it is lowest (0.51) at −1.45 eV."]}, "run_times": {"this_property": ["Our DFT code, r²SCAN single point with density of states (10 atoms, 300 k-points, 1,296-point k-mesh for the density of states): 17 s on 16 vCPUs (AMD EPYC)."]}}